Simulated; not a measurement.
{"film": "amorphous InGaZnO₄ (cooled at 270 K/ps)", "defect": "an oxygen vacancy", "method": "Plane-wave PAW DFT in VASP 6.6.1, with the potentials In_d, Ga_d_GW, Zn, O and H, at 450 eV, in a periodic amorphous cell of about 72 metal atoms, made self-consistent at the one k-point (¼, ¼, ¼). Each run begins with a rough one in PBEsol, which in a charged cell gives a BRMIX warning, as it starts from neutral atoms. Every run is a single point at a structure that r²SCAN relaxed in our DFT code, in a cell that a learned potential had quenched. A defect's structure is a minimum from a search about one site. It needn't be the lowest there, nor its charge the stable one. The cell has one defect for about 100 O, and a uniform background cancels any charge. Its O are matched to the perfect film's by the least movement, which also names any vacant site, and a distance from the defect is from the nearest of that site and its H. r²SCAN and LAK are meta-GGAs, and HSE06 is a screened hybrid. A hyperfine coupling, as ESR or ENDOR sees it, is between the cell's one unpaired electron and a nucleus, with the atoms at rest, scalar relativity and no spin–orbit coupling. It has an isotropic (Fermi contact) part and a dipolar one, and its principal values include both. The core's polarisation is included for O, and left out for the metals. The nuclear g-factors are 5.586 for ¹H, −0.758 for ¹⁷O, 1.231 for ¹¹⁵In, 1.344 for ⁶⁹Ga and 0.350 for ⁶⁷Zn, from PySCF's table. An atom's spin is that within its own sphere, so the atoms' spins add up to less than one, and H's small sphere holds only about 37% of a neutral H atom's. The spread is the share of the atoms over which the spin lies, by the participation ratio of their spins' sizes. The pattern's standard deviation is that in field of all the ESR lines together, resolved splittings included, from the couplings of all the cell's In, Ga and H, taken as those isotopes, over all directions, at a g of 2 and in a much greater field. It isn't one line's width, and where one nucleus gives most of it, ESR may see separate lines. In, Ga and Zn count as bonded to O within 2.65, 2.35 and 2.5 Å, and to H within 2.45, 2.2 and 2.25, and H to O within 1.3.", "film's_making": "The film is modelled by 8 cubic, periodic and stoichiometric cells of 168 atoms, with no surface and no hydrogen of their own. A learned potential cooled each from a melt, at 270 K/ps from 1,900 to 700 K, at no pressure. r²SCAN relaxed the cells to zero pressure, though a cube keeps a shear stress of about 1 GPa, and aged them: it put a vacancy (neutral, and +2) or a proton at each O, or a hydride beside each metal atom, relaxed, undid that and relaxed again, and kept any form that was over 0.04 eV lower with no O–O or metal–metal bond. A wider search can still find lower ones. A sputtered or ALD film isn't made so, and its structure may differ.", "known_errors": "Such a form is almost never the stable one, and many sites have none. Of about 2,100, 99% lay over the mean of the two neighbouring charges in HSE06, and a neutral H atom by 1.7 to 3.2 eV. In eight small radicals in r²SCAN, each element's largest principal values were on average within 3% of those of PySCF with all electrons. In another, whose spin lies in a p orbital of O, r²SCAN's isotropic part there was 50% too large, and HSE06's 4%. At a Zn with spin in its d shell, the core's term that is left out can exceed the isotropic coupling. In six defects' cells in r²SCAN, four k-points moved the largest isotropic coupling by at most 3%, though in three the gap closed, so a larger cell, which wasn't tried, might not hold the electron so. LAK's and HSE06's values are at r²SCAN's structure, and would differ at their own. No second code has repeated a film.", "lab_check": "Against the largest principal values at ten nuclei, of interstitial Zn in ZnSe, H in CaF₂, muonium in MgO and the radicals ZnH, GaO and InO, HSE06's median miss was 5%, with eight within 30%, which passes our bars of 15% and three quarters. r²SCAN's was 5%, and LAK's 6%. But the only Ga and In among them, in GaO and InO, were 46 and 68% too small in HSE06, 30 and 44% in r²SCAN, and 10 and 12% in LAK. We found no measured coupling of a vacancy, or in a film.", "series": "Hyperfine couplings: oxygen vacancies in amorphous InGaZnO₄ (cooled at 270 K/ps)", "cell": {"name": "cell 6, site 118", "atoms_with_no_defect": "In24 Ga24 Zn24 O96", "side_Å": 12.91, "film's_density_g/cm³": 5.75}, "charge": "+1", "metals_about_the_vacant_site_in_the_perfect_film": "In2Ga", "atoms_within_4_Å_of_the_defect_or_described_below,_by_their_numbers_in_this_cell,_xyz_in_Å": "the vacant site: 0.00 0.00 0.00; Ga 27: 1.03 -0.23 0.80; O 82: 1.67 -0.55 -0.97; O 126: 1.38 1.61 0.97; In 19: -1.41 -1.44 -1.16; O 92: -0.55 -2.73 0.19; O 163: -1.73 2.34 -0.32; In 17: 0.28 3.00 -0.13; O 146: 0.49 2.17 -2.10; Zn 61: 2.17 1.18 -1.83; O 159: -2.88 -1.13 0.65; O 90: 2.72 -0.71 1.53; O 122: -2.71 0.02 -1.90; Zn 66: 1.50 -1.66 -2.77; In 3: -1.76 1.85 -2.51; Zn 70: 3.24 -1.65 -0.20; O 112: -0.40 -1.97 -3.04; O 106: 0.81 -0.82 3.55; O 144: -2.35 1.28 2.63; Ga 31: -3.03 -0.38 2.41; Zn 63: -3.17 2.09 1.09; In 1: 3.44 1.57 1.47; In 16: 0.54 -4.13 -0.81", "about_this_form": ["In r²SCAN this form's highest filled level lies over the conduction edge or within 0.6 eV of it, so in a larger cell the band may take its electrons."], "electrons": "one more than O²⁻, OH⁻, H⁻ and H₂ need", "spin's_spread": {"r²SCAN": 0.033, "LAK": 0.032, "HSE06": 0.028}, "atom_with_the_most_spin_in_its_sphere": {"r²SCAN": "Ga 27", "LAK": "Ga 27", "HSE06": "Ga 27"}, "nuclei,_which_are_any_H_and_the_atoms_with_the_most_spin_or_contact_density": [{"nucleus": "⁶⁹Ga of atom 27", "neighbours": "O at 1.87, 1.90 and 1.91 Å; nearest metal Zn at 2.81 Å", "from_the_defect_Å": 1.32, "in_the_perfect_film": "O at 1.82, 1.85, 1.90 and 1.91 Å; nearest metal In at 3.04 Å", "moved_from_there_Å": 0.67, "spin_in_s,_p_and_d": {"r²SCAN": "0.149 0.112 -0.004", "LAK": "0.156 0.111 -0.006", "HSE06": "0.156 0.113 0.000"}, "isotropic_coupling_MHz": {"r²SCAN": 2917, "LAK": 3119, "HSE06": 3028}, "principal_values_MHz": {"r²SCAN": [2849, 2853, 3050], "LAK": [3046, 3050, 3261], "HSE06": [2957, 2960, 3167]}}, {"nucleus": "¹⁷O of atom 82", "neighbours_(and_how_many_O_each_metal_has)": "Ga at 1.91 Å (3 O), Zn at 1.99 Å (4 O), Zn at 2.06 Å (5 O), Zn at 2.12 Å (5 O)", "from_the_defect_Å": 2.01, "in_the_perfect_film": "Zn at 1.93 Å (4 O), Zn at 1.94 Å (3 O), Zn at 1.98 Å (4 O), In at 2.34 Å (6 O)", "moved_from_there_Å": 1.12, "spin_in_s,_p_and_d": {"r²SCAN": "0.008 0.061 0.000", "LAK": "0.008 0.066 0.000", "HSE06": "0.009 0.061 0.000"}, "isotropic_coupling_MHz": {"r²SCAN": -71, "LAK": -73, "HSE06": -76}, "principal_values_MHz": {"r²SCAN": [-58, -59, -95], "LAK": [-61, -61, -97], "HSE06": [-63, -63, -101]}}, {"nucleus": "¹⁷O of atom 126", "neighbours_(and_how_many_O_each_metal_has)": "Ga at 1.87 Å (3 O), In at 2.09 Å (5 O), In at 2.13 Å (6 O)", "from_the_defect_Å": 2.33, "in_the_perfect_film": "Ga at 1.90 Å (4 O), In at 2.11 Å (5 O), In at 2.23 Å (6 O), In at 2.46 Å (6 O)", "moved_from_there_Å": 0.73, "spin_in_s,_p_and_d": {"r²SCAN": "0.007 0.034 0.000", "LAK": "0.007 0.040 0.000", "HSE06": "0.007 0.034 0.000"}, "isotropic_coupling_MHz": {"r²SCAN": -60.9, "LAK": -60.9, "HSE06": -63.9}, "principal_values_MHz": {"r²SCAN": [-53.1, -53.7, -75.7], "LAK": [-53.2, -53.5, -76.1], "HSE06": [-56.1, -56.7, -79.0]}}, {"nucleus": "¹¹⁵In of atom 19", "neighbours": "O at 2.06, 2.09, 2.11, 2.20 and 2.35 Å; nearest metal Ga at 2.92 Å", "from_the_defect_Å": 2.33, "in_the_perfect_film": "O at 2.07, 2.14, 2.14, 2.19, 2.29 and 2.35 Å; nearest metal Ga at 2.95 Å", "moved_from_there_Å": 0.23, "spin_in_s,_p_and_d": {"r²SCAN": "0.012 0.009 0.004", "LAK": "0.011 0.008 0.004", "HSE06": "0.014 0.010 0.004"}, "isotropic_coupling_MHz": {"r²SCAN": 363, "LAK": 298, "HSE06": 399}, "principal_values_MHz": {"r²SCAN": [351, 352, 388], "LAK": [285, 286, 324], "HSE06": [385, 385, 427]}}, {"nucleus": "¹¹⁵In of atom 1", "neighbours": "O at 2.07, 2.13, 2.21, 2.29, 2.39 and 2.51 Å; nearest metal Ga at 3.08 Å", "from_the_defect_Å": 4.06, "in_the_perfect_film": "O at 2.10, 2.17, 2.19, 2.23, 2.34 and 2.57 Å; nearest metal Ga at 3.08 Å", "moved_from_there_Å": 0.26, "spin_in_s,_p_and_d": {"r²SCAN": "0.008 0.002 0.000", "LAK": "0.007 0.002 0.000", "HSE06": "0.008 0.002 0.000"}, "isotropic_coupling_MHz": {"r²SCAN": 230, "LAK": 194, "HSE06": 222}, "principal_values_MHz": {"r²SCAN": [228, 228, 235], "LAK": [191, 192, 198], "HSE06": [219, 220, 227]}}, {"nucleus": "¹¹⁵In of atom 16", "neighbours": "O at 2.04, 2.05, 2.06 and 2.11 Å; nearest metal Zn at 3.11 Å", "from_the_defect_Å": 4.25, "in_the_perfect_film": "O at 2.02, 2.05, 2.06 and 2.10 Å; nearest metal Zn at 2.98 Å", "moved_from_there_Å": 0.57, "spin_in_s,_p_and_d": {"r²SCAN": "0.005 0.001 0.000", "LAK": "0.005 0.002 0.000", "HSE06": "0.006 0.002 0.000"}, "isotropic_coupling_MHz": {"r²SCAN": 168, "LAK": 141, "HSE06": 158}, "principal_values_MHz": {"r²SCAN": [165, 166, 172], "LAK": [138, 139, 146], "HSE06": [156, 157, 163]}}], "ESR_pattern's_standard_deviation_mT": {"whole": {"r²SCAN": 126.6, "LAK": 131.1, "HSE06": 131.2}, "without_the_nucleus_that_adds_most": {"r²SCAN": 49.3, "LAK": 40.5, "HSE06": 50.8}}, "run_times": ["r²SCAN single point with spin, and hyperfine couplings, in VASP (167 atoms): 2,181 s on 16 vCPUs (AMD EPYC).", "LAK single point with spin, and hyperfine couplings, in VASP (167 atoms): 3,479 s on 16 vCPUs (AMD EPYC).", "HSE06 single point with spin, and hyperfine couplings, in VASP (167 atoms): 6,389 s on 32 vCPUs (Intel Xeon)."]}